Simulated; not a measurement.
{"formula": "Ba2HoCu4O8", "space_group": "Cmmm", "property": "altermagnetism and spin splitting", "method": {"name": "r²SCAN", "program": "our DFT code", "known_error": "Its classing of a given order agreed with a second analysis for all 137 antiferromagnets in our tests, so it is as sure as the calculated order and structure."}, "notes": ["These values belong to the calculated collinear order, which may well not be the real one, and another order would have others.", "In the calculated order, spins are parallel out to 3.27 Å, and opposed in all of the Cu2–Cu2 pairs at 3.85 Å and in all at 5.05 Å. An element's sites are numbered as they come in the structure. The real crystal's pattern can be another.", "The class leaves out the moments of the 4f electrons that are held in the core, and so holds only while those have no order of their own.", "The remaining notes are on the crystal's structure and ground state.", "Ho is calculated as trivalent, with its 4f electrons held in the core, so their moment and levels are left out. Its PAW file is pslibrary's, regenerated with an added f projector that was set by agreement with VASP.", "Without a U, r²SCAN can turn an insulating oxide or halide with moments into a metal.", "r²SCAN can give a metal moments that are too large, or that the real one lacks, and can choose the wrong order."], "structure": {"cell": {"a": 3.849, "b": 27.079, "c": 3.847}, "sites": [["Ba", "4i", 0, 0.1349, 0], ["Ho", "2a", 0, 0, 0], ["Cu", "4j", 0, 0.2872, 0.5], ["Cu", "4j", 0, 0.4397, 0.5], ["O", "4i", 0, 0.4478, 0], ["O", "4j", 0, 0.0519, 0.5], ["O", "4j", 0, 0.2182, 0.5], ["O", "4j", 0, 0.3545, 0.5]], "relaxed_in": "r²SCAN", "starting_structure": "a calculated one from the Materials Project"}, "values": {"is_altermagnet_without_4f_moments": false, "largest_spin_moment_within_a_sphere_without_4f_moments_μB": 0.47}, "ground_state": {"method": "r²SCAN", "program": "our DFT code", "energy_above_hull_meV_per_atom": 0, "magnetic_order_without_4f_moments": "antiferromagnetic"}, "notes_on_the_results": {"notes": ["It isn't an altermagnet, since a translation takes one spin's atoms to the other's, which makes the two spins' bands the same at every k-point. None of the orders that were searched is one."]}}